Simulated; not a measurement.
{"formula": "RhPtAu2Bi6", "space_group": "P2_1/c", "property": "electric field gradients and quadrupole couplings", "method": {"name": "r²SCAN+rVV10", "program": "dft", "known_error": "These runs use's own PAW data, which differ from the ground state's."}, "notes": ["Spin–orbit coupling is left out, which can move the gradients at and beside Pt, Au and Bi. In our tests it moved some heavy elements' by next to nothing, and Bi's in Bi₂Se₃ by over half.", "We haven't compared a gradient at Pt with measurement, so the known error doesn't cover it."], "caution": "Some of these results are doubtful; see the notes after them.", "values": {"sites": {"Rh": {"Vzz_1e21_V_per_m2": -1.88, "asymmetry": 0.62}, "Pt": {"Vzz_1e21_V_per_m2": -7.57, "asymmetry": 0.74}, "Au": {"Vzz_1e21_V_per_m2": 6.79, "asymmetry": 0.84, "isotope": "197Au", "quadrupole_coupling_size_MHz": 89.8, "highest_NQR_line_MHz": 49.9}, "Bi1": {"Vzz_1e21_V_per_m2": -39.2, "asymmetry": 0.82, "Vzz_axis": "at 19° to its shortest bond (to Rh)", "isotope": "209Bi", "quadrupole_coupling_size_MHz": 400, "highest_NQR_line_MHz": 62.9}, "Bi2": {"Vzz_1e21_V_per_m2": -23.3, "asymmetry": 0.8, "Vzz_axis": "towards a neighbouring Rh", "isotope": "209Bi", "quadrupole_coupling_size_MHz": 238, "highest_NQR_line_MHz": 37.5}, "Bi3": {"Vzz_1e21_V_per_m2": 28.4, "asymmetry": 0.47, "Vzz_axis": "at 90° to its shortest bond (to Pt)", "isotope": "209Bi", "quadrupole_coupling_size_MHz": 290, "highest_NQR_line_MHz": 47.4}}}, "structure": {"cell": {"a": 7.374, "b": 6.849, "c": 12.09, "beta": 125.3}, "sites": [["Rh", "2a", 0, 0, 0], ["Pt", "2d", 0.5, 0, 0.5], ["Au", "4e", 0.1623, 0.1691, 0.701], ["Bi", "4e", 0.1004, 0.1724, 0.416], ["Bi", "4e", 0.2637, 0.6439, 0.4175], ["Bi", "4e", 0.4243, 0.5147, 0.7471]], "relaxed_in": "r²SCAN+rVV10", "starting_structure": "a calculated one from the Alexandria database"}, "ground_state": {"method": "r²SCAN+rVV10", "program": "dft", "energy_above_hull_meV_per_atom": 82, "magnetic_order": "none"}, "notes_on_the_results": {"notes": ["The gradients are for atoms at rest. Vzz is the tensor's principal value of largest size. A coupling is the size of eQVzz/h, for the isotope's tabulated quadrupole moment Q (Stone, IAEA, INDC(NDS)-0833, 2021, and for Bi arXiv:2503.19488). A site's number counts its element's sites in the structure's order.", "By Löwdin's projections in the DFT code, Bi1's p orbital along the axis of Vzz holds 1.12 electrons, and the two across it 1.02 each on average; Bi2's p orbital along the axis of Vzz holds 1.07 electrons, and the two across it 1.02 each on average; Bi3's p orbital along the axis of Vzz holds 1.03 electrons, and the two across it 1.11 each on average. These counts move charge from anions to cations, so they compare only between sites with like neighbours, and to about 0.03 electron. In our tests an imbalance of under 0.2 electron followed the gradient poorly.", "The gradient at Pt is what is left of large parts that cancel.", "The gradient at Au is less sure than the known error says. Those of linear gold(I) were 11 to 38% too small, and those of square-planar gold(III) up to 1.9 mm/s off, most of all where the measured one is near zero.", "At Rh, Pt and Au, a coarser mesh of k-points may change the gradient by up to a quarter, or by 0.04 × 10²¹ V/m² where it is small.", "Where the asymmetry is near 1, Vzz's sign and axis say little."]}, "run_times": {"this_property": ["r²SCAN+rVV10 single point with electric field gradients (20 atoms, 392 k-points): 2.0 min on 16 vCPUs (Intel Xeon).", "r²SCAN+rVV10 single point with electric field gradients on a coarser k-mesh as a check (20 atoms, 200 k-points): 31 s on 16 vCPUs (Intel Xeon).", "r²SCAN+rVV10 single point (20 atoms, 200 k-points): 3.3 min on 16 vCPUs (Intel Xeon).", "Together these used 94 vCPU-minutes."]}}